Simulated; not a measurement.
{"what": "Modifying a surface, as before an etch: added Br, on bare Ge(100), with buckled dimers (p(2×2))", "coverage": "2 Br atoms in the cell, which is 1.6 per nm², or 1/4 for each (1×1) cell of the unreconstructed face", "series": "The coverage changes, through 2, 4, 6, 8, 10, 12 and 16 in the cell.", "method": "Plane-wave PAW DFT in our DFT code, with a smooth cutoff centred on 570 eV, a Γ-centred 3×3 mesh, a dipole correction, and Gaussian smearing of 0.02 eV, extrapolated to zero. Slabs and gases were relaxed in r²SCAN+rVV10. RPBE, rev-vdW-DF2 and HSE06 are single points on the r²SCAN+rVV10 structures and lattice, and of those only rev-vdW-DF2 has dispersion. The cell keeps the untreated lattice, so a modified layer can be strained. Energies have no zero-point, thermal or spin–orbit terms, and none is a barrier. Each slab's energy had a search for lower electronic states, spin-polarised ones included (a lighter one in HSE06). Each gas is the lowest of a few shapes, in each functional's own lowest spin, which needn't be the measured ground state.", "starting_surface": "Ge₅₆H₁₆, over 128.0 Å². The slab was cut from the bulk crystal, with 7 atomic layers and an H-capped back. The lowest 2 layers and their H are held. The p(2×2) buckling stands in for the real face's closely related c(4×2).", "search": "Basin hopping with short anneals, on the learned potentials PET-MAD-XS and PET-MAD-S (1.6), which have no spin, tried 4,835 structures, with the added atoms on the surface, in its bonds and beneath it. The lowest structures on like materials and with other added elements were also tried here, first on a learned potential. The surface's own atoms could move, but none was added or lost. A structure didn't count if a molecule had come off, if two like added atoms had bonded, if one lay among the held atoms, or if it stood over 6 Å above the starting top. DFT calculated 16 of them and relaxed 8, with PET-MAD-S choosing the optimiser's steps. The lowest in this cell needn't be the real surface's form, nor one that it can reach.", "known_errors": "This kind's check against measurements passed for structures, and missed for energies and levels. In r²SCAN+rVV10, 25 bond lengths of adatoms on metals, Si and Ge were off by a mean 1.3% (0.03 Å), and the commonest site was right in all 30 layers, though for I on Ni(100) the lowest structure was a rebuilt one, and not the measured overlayer. It overbound H, O, Cl and I on metals by a mean 12% of the bond to the free atom (0.41 eV in 14 cases, against a mark of 8%), and by 28% in the four with a halogen. On those 14, rev-vdW-DF2 erred by 12% and RPBE by 5%. They take the lowest calculated coverage, which can be below the measured one. In r²SCAN+rVV10, eight changes of a work function, ionisation energy or electron affinity were off by a mean 38% (0.51 eV, against a mark of 25%), and 11 of 12 measured signs were right. The largest error was 87% (2.6 eV), for O on diamond, where the search found a rebuilt layer that the real surface needn't have. No binding energy was checked on a semiconductor. Against nine measured enthalpies of reactions among main-group gases, the bare electronic energies were off by a mean 2% (0.16 eV) in r²SCAN+rVV10, 8% in RPBE, 5% in rev-vdW-DF2 and 2% in HSE06. Against four of tungsten's fluorides, which also lack spin–orbit coupling, r²SCAN+rVV10 overbound by a mean 7% (0.9 eV). Removal energies haven't been checked against measurements, and aren't etch rates. They can jump by several eV between coverages, with how well the hole heals. Of about 1,600 whose remaining atoms another calculation also reached, a fifth were over 10% lower with the rest in its lowest known form. RPBE's removal energies can be far below the others'. In one test each on Si, TiN and HfO₂, relaxing the slabs in RPBE at its own volume raised them by 1, 5 and 19% (up to 0.65 eV), which closed under a fifth of that difference. A second search, twice as hard and from another seed, ended over 0.05 eV a cell above or below the first in 3 of 78 plain overlayers, and in 33 of 76 rebuilt layers. Those 33 differed by a median 3% of the mean reaction energy (0.04 eV), and four by over 10%. On the same structures and one k-point, VASP differed from our DFT code by a mean 0.7% in both 173 reaction energies (0.01 eV) and 100 removal energies (0.03 eV).", "lowest_structure_in_r²SCAN+rVV10": "The added atoms lie on the surface, and break none of its back bonds.", "reaction_energies_eV (negative is downhill)": [{"reaction": "1/2 Br₂(g) → Br(surface)", "mean_from_the_starting_surface": {"r²SCAN+rVV10": -2.02, "RPBE": -1.55, "rev-vdW-DF2": -1.78, "HSE06": -1.84}, "methods_on_its_sign": "they agree"}, {"reaction": "Br(g) → Br(surface)", "mean_from_the_starting_surface": {"r²SCAN+rVV10": -3.19, "RPBE": -2.67, "rev-vdW-DF2": -3.02, "HSE06": -2.98}, "methods_on_its_sign": "they agree"}, {"reaction": "HBr(g) → Br(surface) + 1/2 H₂(g)", "mean_from_the_starting_surface": {"r²SCAN+rVV10": -1.5, "RPBE": -1.08, "rev-vdW-DF2": -1.34, "HSE06": -1.3}, "methods_on_its_sign": "they agree"}], "taking_off_an_atom": {"about": "The energy to take one atom of the surface into the gas, alone or with ligands from within 5 Å. PET-MAD-S ranked up to 12 unlike atoms that have enough within that reach, mostly with only their own and the nearest others, and DFT relaxed what the easiest of those left behind. That had no further search, so each value is an upper bound on its reaction's energy in this cell. A lone atom was taken from a modified site. Bonds and moves are net changes, since a like atom can drop into the hole. Only these products were tried.", "from_this_surface": [{"leaves_as": "GeBr(g)", "its_unpaired_electrons_in_r²SCAN+rVV10": 1, "energy_eV": {"r²SCAN+rVV10": 4.4, "RPBE": 3.26, "rev-vdW-DF2": 3.75, "HSE06": 4.15}, "methods_on_the_sign": "they agree", "bonds_cut": {"Ge–Ge": 3}, "net_bonds_gained_by_the_rest": {"Ge–Br": 1}, "its_ligands": "It had 1 of its 1 ligand already.", "atoms_tried": 7, "largest_move_of_the_rest_Å": 2.67}, {"leaves_as": "GeBr₂(g)", "its_unpaired_electrons_in_r²SCAN+rVV10": 0, "energy_eV": {"r²SCAN+rVV10": 3.98, "RPBE": 2.28, "rev-vdW-DF2": 3.03, "HSE06": 3.58}, "methods_on_the_sign": "they agree", "bonds_cut": {"Ge–Ge": 3, "Ge–Br": 1}, "its_ligands": "It had 1 of its 2 ligands, and took 1 from other atoms.", "atoms_tried": 2, "largest_move_of_the_rest_Å": 0.44}], "from_the_starting_surface": [{"leaves_as": "Ge(g)", "its_unpaired_electrons_in_r²SCAN+rVV10": 2, "energy_eV": {"r²SCAN+rVV10": 5.17, "RPBE": 4.04, "rev-vdW-DF2": 4.58, "HSE06": 4.93}, "methods_on_the_sign": "they agree", "bonds_cut": {"Ge–Ge": 3}, "atoms_tried": 4, "largest_move_of_the_rest_Å": 0.74}]}, "the_modified_layer": {"about": "All in r²SCAN+rVV10, as means over each group. For the surface's own atoms, two numbers are the values before and after the modification. Bonds are judged by distance. A back bond joins two of the starting surface's atoms, other than H and terminal groups, and counts as broken once it's 25% longer or another atom has gone into it. ICOHP (more negative for a stronger covalent bond, and not a bond energy) and the bond order ICOBI come from our DFT code's own, still provisional projection, and compare only between bonds of the same elements. Bader's charges are left out where their basins are in doubt. Löwdin's depend on the projection, and show only trends.", "added_atoms": [{"atoms": "2 Br, bonded to 1 Ge", "height_over_those_Å": 2.19, "Bader_charge_e": -0.47, "Löwdin_charge_e": -0.2, "Br–Ge": {"length_Å": 2.335, "ICOHP_eV": -5.58, "ICOBI": 0.89}}], "lowest_and_highest_added_atom_over_the_starting_top_Å": [1.7, 1.7], "mean_distance_to_the_nearest_like_added_atom_Å": {"Br": 4.14}, "the_surface's_atoms": [{"atoms": "2 Ge, bonded to 1 Br of the added atoms", "rise_Å": -0.08, "Bader_charge_e": [0.07, 0.38], "change_of_Löwdin_charge_e": 0.17, "back_bonds_an_atom": {"before": 3.0, "kept": 3.0}, "kept_back_bonds": {"to": "Ge", "length_Å": [2.5, 2.483], "ICOHP_eV": [-4.86, -4.89], "ICOBI": [0.904, 0.831]}}], "broken_back_bonds_in_the_cell": 0}, "levels_eV": {"about": "The edges are the highest filled and lowest empty levels on the mesh, from the vacuum over the top face. The whole slab's are often states of its untreated back, so the upper half's take only levels with a third or more of their weight above about the starting slab's middle, and can jump by 1 eV or more as a level crosses that share. They are a thin slab's, which may be surface states, and aren't the bulk's ionisation energy or electron affinity.", "edges": {"r²SCAN+rVV10": {"before": {"whole_slab": [-4.97, -4.65], "upper_half": [-4.97, -4.65]}, "after": {"whole_slab": [-5.46, -4.96], "upper_half": [-5.46, -4.96]}}, "HSE06": {"before": {"whole_slab": [-5.07, -4.41], "upper_half": [-5.07, -4.41]}, "after": {"whole_slab": [-5.6, -4.75], "upper_half": [-5.6, -4.75]}}}, "rise_of_the_vacuum_level_over_the_held_atoms'_potential": {"r²SCAN+rVV10": 0.46, "RPBE": 0.47, "rev-vdW-DF2": 0.47, "HSE06": 0.5}}, "other_structures": {"others_that_r²SCAN+rVV10_relaxed_to_within_0.01_to_0.2_eV_a_cell": 1, "some_with_other_sites_or_bonds (which needn't be the next lowest)": [{"r²SCAN+rVV10_energy_above_this_one_eV_a_cell": 0.82, "added_atoms": "2 Br bonded to 1 Ge. Broken bonds of the surface's own: 2. New ones: 2."}]}, "structure": {"about": "Relaxed in r²SCAN+rVV10, in Cartesian Å, and without its 48 deepest atoms.", "cell": [[11.313, 0.0, 0.0], [0.0, 11.313, 0.0], [0.0, 0.0, 29.0]], "added": ["Br 5.74 11.23 13.38", "Br 2.81 2.85 13.37"], "others": ["Ge 8.08 3.21 11.71", "Ge 2.44 8.89 11.71", "Ge 8.93 8.04 11.69", "Ge 3.42 2.23 11.20", "Ge 5.21 0.45 11.16", "Ge 0.70 10.53 10.89", "Ge 6.44 4.95 10.89", "Ge 10.62 6.35 10.86", "Ge 9.75 4.20 10.08", "Ge 1.45 7.22 10.08", "Ge 7.23 7.11 10.08", "Ge 9.86 9.74 10.08", "Ge 4.08 9.88 10.05", "Ge 7.09 1.58 10.05", "Ge 1.47 1.35 9.99", "Ge 4.31 4.18 9.99", "Ge 5.65 8.48 8.73", "Ge 8.49 0.01 8.73", "Ge 11.29 2.84 8.70", "Ge 2.82 5.68 8.70", "Ge 8.48 5.65 8.49", "Ge 0.01 8.49 8.49", "Ge 2.86 11.28 8.45", "Ge 5.69 2.80 8.45"]}, "run_times": ["r²SCAN+rVV10 relaxation of the starting surface in our DFT code, with other functionals' single points (72 atoms): 644 s on 16 vCPUs (AMD EPYC).", "r²SCAN+rVV10 relaxations of a gas in our DFT code, with other functionals' single points, 7 runs (1 to 3 atoms): 29 to 864 s each on 8 vCPUs (AMD EPYC, Intel Xeon).", "r²SCAN+rVV10 relaxations with the treatment undone, in our DFT code (72 atoms): 275 s on 16 vCPUs (Intel Xeon Platinum 8488C).", "r²SCAN+rVV10 relaxations of the surfaces that products leave behind, in our DFT code, with other functionals' single points, 2 runs (71 to 72 atoms): 2,861 to 8,521 s each on 16 vCPUs (AMD EPYC).", "HSE06 single points in our DFT code, from r²SCAN+rVV10's states (71 atoms): 132 s on one H200.", "basin hopping on the learned potentials PET-MAD-XS and PET-MAD-S (1.6), 2 runs (74 atoms): 989 to 1,245 s each on 16 vCPUs (AMD EPYC).", "r²SCAN+rVV10 relaxations of a coverage's candidates in our DFT code, with other functionals' single points (74 atoms): 6,056 s on 16 vCPUs (Intel Xeon).", "relaxations with a learned potential, and not DFT, 2 runs (74 atoms): 1 s each on one shared H100.", "HSE06 single points in our DFT code, from r²SCAN+rVV10's states (71 atoms): 10,323 s on 32 vCPUs (AMD EPYC 9755).", "a look for atoms to remove, on the learned potential PET-MAD-S (1.6): 34 s on 16 vCPUs (Intel Xeon)."]}